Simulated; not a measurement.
{"film": "amorphous InGaZnO₄", "defect": "an oxygen vacancy", "method": "Plane-wave PAW DFT in VASP 6.6.1, with the potentials In_d, Ga_d_GW, Zn, O and H, at 450 eV, in a periodic amorphous cell of about 72 metal atoms, made self-consistent at the one k-point (¼, ¼, ¼). Each run begins with a rough one in PBEsol, which in a charged cell gives a BRMIX warning, as it starts from neutral atoms. Every run is a single point at a structure that r²SCAN relaxed in our DFT code, in a cell that a learned potential had quenched. A defect's structure is a minimum from a search about one site. It needn't be the lowest there, nor its charge the stable one. The cell has one defect for about 100 O, and a uniform background cancels any charge. Its O are matched to the perfect film's by the least movement, which also names any vacant site, and a distance from the defect is from the nearest of that site and its H. r²SCAN and LAK are meta-GGAs, and HSE06 is a screened hybrid. A shift is a core electron's binding energy, as XPS sees it, less its element's mean in the perfect cell. An initial-state shift has no hole, and is that of the depth of r²SCAN's 1s level, for the metals too. A shift with the hole comes from the cost in total energy of taking an electron from one atom's O 1s, In 3d, Ga 2p or Zn 2p shell and out of the cell, while the valence electrons relax, without spin, and the atoms and the other core electrons are held. That cost less the 1s level's depth is set against its mean over eight O, or two atoms of that metal, drawn at random from the perfect cell, and the difference is added to the initial-state shift. A defect's cell is aligned with the perfect one on the levels of the half of the atoms that lie furthest from the defect. The atoms described are any hydroxyl's O, the nearest metal to any H on metal and, where electrons are trapped, the nearby metal or pair of metals whose spheres gain most s electrons in r²SCAN. Beside an H, those must also match the metals that hold the electrons in our DFT code. If that leaves no O or no metal, the most changed one is added, which is that within 4 Å whose 1s level the defect moves most, up or down. In, Ga and Zn count as bonded to O within 2.65, 2.35 and 2.5 Å, and to H within 2.45, 2.2 and 2.25, and H to O within 1.3.", "film's_making": "The film is modelled by 8 cubic, periodic and stoichiometric cells of 168 atoms, with no surface and no hydrogen of their own. A learned potential cooled each from a melt, at 10 K/ps from 1,900 to 700 K, at no pressure. r²SCAN relaxed the cells to zero pressure, though a cube keeps a shear stress of about 1 GPa, and aged them: it put a vacancy (neutral, and +2) or a proton at each O, or a hydride beside each metal atom, relaxed, undid that and relaxed again, and kept any form that was over 0.04 eV lower with no O–O or metal–metal bond. A wider search can still find lower ones. A sputtered or ALD film isn't made so, and its structure may differ.", "known_errors": "An initial-state shift can have the wrong sign beside a defect: in our first 450 or so defects, r²SCAN's hole added 0.4 to 1.0 eV at a hydroxyl, and took 0.3 to 1.0 eV from a metal with trapped electrons, 0.2 ± 0.1 from a hydride's metal and 0.1 ± 0.2 from an O beside a vacancy. Beside a charged defect that was alone, with no free carriers, the shifts would be roughly 0.2 eV higher for each positive charge and lower for each negative one, which can be 100% of them, and that isn't added. The few drawn atoms leave the zero of the shifts with a hole unsure by about 0.04 eV, or 8% of a shift of 0.5 eV. In five defects' cells, a cutoff of 600 eV or four k-points moved r²SCAN's shifts by at most 0.01 eV, or 2% of their mean size. Between gases, such shifts were within about 5% of those of PySCF with all electrons, though each metal had only two or three gases. No larger cell was tried, and no second code has repeated a film.", "lab_check": "Against hydroxyls' measured O 1s shifts in eight crystalline hydroxides and oxyhydroxides, r²SCAN's were 14% (0.16 eV) off on average, mostly too small, which passes our bar of 25%. LAK's and HSE06's were 12% off. In amorphous InGaZnO₄, ZnGa₂O₄ and ZnAl₂O₄, seven separations of O 1s from a metal's line, less the same in that metal's own oxide, were 92% (0.23 eV) off in r²SCAN, which misses that bar, though the sources themselves scatter by 0.1 to 0.3 eV. The shifts of metal–metal bonds in GaSe and InSe had the right sign and were 33% too small, but are too few for a test. No shift at a vacancy or a hydride was checked.", "series": "XPS shifts: oxygen vacancies in amorphous InGaZnO₄", "cell": {"name": "cell 8, site 93", "atoms_with_no_defect": "In24 Ga24 Zn24 O96", "side_Å": 12.92, "film's_density_g/cm³": 5.84}, "charge": "+2", "metals_about_the_vacant_site_in_the_perfect_film": "In2Zn2", "atoms_within_4_Å_of_the_defect_or_described_below,_by_their_numbers_in_this_cell,_xyz_in_Å": "the vacant site: 0.00 0.00 0.00; O 94: -0.61 -0.58 1.87; Zn 70: 0.95 0.73 1.74; In 0: -2.25 -0.30 0.57; In 1: -0.25 1.68 -1.63; O 120: 2.22 -0.51 1.04; O 92: -1.99 1.51 -0.39; O 96: 1.47 0.45 -2.03; Zn 63: 1.68 -1.94 -0.18; O 97: 0.60 -2.21 -1.89; O 156: -1.06 0.09 -2.93; Ga 25: -0.60 -2.47 1.89; Ga 26: 0.66 -0.75 -3.20; O 80: -2.88 -1.41 -1.14; O 83: 0.76 -3.19 0.96; O 123: 1.07 2.85 1.61; O 98: 1.26 3.03 -1.19; O 137: -2.39 -2.48 1.23; O 73: 0.70 1.10 3.68", "about_this_form": ["A wider search in r²SCAN has since found a lower form at this site and charge."], "atoms": [{"line": "O 1s of atom 94", "is": "the most changed O within 4 Å", "neighbours_(and_how_many_O_each_metal_has)": "Ga at 1.88 Å (4 O), Zn at 2.04 Å (4 O), In at 2.11 Å (5 O), Zn at 2.37 Å (4 O)", "from_the_defect_Å": 2.05, "in_the_perfect_film": "Ga at 1.83 Å (4 O), Zn at 1.98 Å (4 O), Zn at 2.10 Å (4 O), In at 2.23 Å (6 O)", "moved_from_there_Å": 0.6, "initial-state_shift_in_r²SCAN_eV": 0.68, "of_which_the_change_from_the_perfect_film_eV": 0.9, "shift_with_the_hole_eV": {"r²SCAN": 0.52, "LAK": 0.53, "HSE06": 0.55}}, {"line": "Zn 2p of atom 70", "is": "the most changed metal within 4 Å", "neighbours": "O at 1.91, 1.99, 2.04 and 2.13 Å; nearest metal Ga at 2.91 Å", "from_the_defect_Å": 2.12, "in_the_perfect_film": "O at 1.92, 1.96, 1.97 and 2.10 Å; nearest metal Zn at 2.95 Å", "moved_from_there_Å": 0.38, "initial-state_shift_in_r²SCAN_eV": 0.52, "of_which_the_change_from_the_perfect_film_eV": 0.81, "shift_with_the_hole_eV": {"r²SCAN": 0.57, "LAK": 0.61, "HSE06": 0.64}}], "other_atoms_within_4_Å": {"columns": "the atom (and its neighbours), its distance from the defect in Å, its initial-state shift in r²SCAN, and the change in that from the perfect film, in eV", "rows": ["In 0 (5 O, was 6 O) 2.34 0.53 0.43", "In 1 (5 O, was 6 O) 2.35 0.42 0.63", "O 120 (GaZn2) 2.51 -0.05 0.65", "O 92 (In3, was In3Ga) 2.53 0.85 0.62", "O 96 (In2Ga) 2.54 0.08 0.61", "Zn 63 (4 O, was 5 O) 2.57 -0.19 0.41", "O 97 (Ga2Zn2) 2.97 0.24 0.14", "O 156 (In3Ga) 3.11 0.16 0.23", "Ga 25 (4 O) 3.16 0.27 0.47", "Ga 26 (5 O) 3.35 0.24 0.19", "O 80 (In2Ga) 3.40 0.10 0.22", "O 83 (InGaZn) 3.42 -0.07 0.28", "O 123 (InGa2Zn, was InGa2) 3.45 0.48 0.64", "O 98 (In2Ga) 3.49 -0.19 0.30", "O 137 (InGa2Zn) 3.66 0.88 0.36", "O 73 (GaZn3) 3.91 0.50 0.16"]}, "initial-state_shifts_in_r²SCAN_of_the_cell's_95_O": {"mean_change_from_the_perfect_film_of_the_12_within_4_Å_eV": 0.42, "greatest_eV": {"here": 1.1, "at_the_same_sites_in_the_perfect_film": 1.0}, "number_over_+0.8_eV": {"here": 3, "at_the_same_sites_in_the_perfect_film": 1}}, "rough_addition_to_the_shifts_beside_the_defect_if_it_were_alone,_with_no_background_or_free_carriers,_as_a_point_charge_in_the_film's_calculated_static_permittivity_eV": 0.4, "mean_seconds_for_one_hole_on_16_vCPUs,_with_the_last_two_starting_from_r²SCAN's_orbitals": {"the start in PBEsol": 180, "r²SCAN": 308, "LAK": 360, "HSE06": 1791}, "run_times": ["r²SCAN ground state, with core levels and field gradients, in VASP, 2 runs (167 to 168 atoms): 492 to 803 s each on 16 vCPUs (AMD EPYC).", "single points with a core hole in r²SCAN, then LAK, then HSE06, in VASP, 2 runs (167 atoms): 2,419 to 2,861 s each on 16 vCPUs (Intel Xeon).", "LAK ground state, with core levels and field gradients, in VASP (167 atoms): 718 s on 16 vCPUs (Intel Xeon).", "HSE06 ground state, with core levels and field gradients, in VASP (167 atoms): 4,221 s on 16 vCPUs (AMD EPYC)."]}